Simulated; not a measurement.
{"formula": "Sr2Bi2O2Se3", "space_group": "C2/m", "property": "point defect", "of": {"defect": "O vacancy"}, "method": {"name": "r²SCAN supercell at one k-point, searched from several starting structures in PBEsol, corrected for its size, and set against HSE06's band edges", "program": "VASP 6.6.1, with our DFT code for the band edges and the permittivity, and pydefect 0.10.1 for the correction", "known_error": "Seven anion vacancies' levels were 0.6 eV from measured ones on average; formation energies were 0.5 eV off for Schottky and Frenkel pairs, nearly all in halides, and a like calculation of neutral oxygen vacancies was 0.8 eV off."}, "notes": ["Charges from +2 to 0 were calculated, in a supercell of 54 atoms whose images lie 10.2 Å apart. There, at one mean-value k-point, away from Γ, VASP relaxed six defect structures with PBEsol, and then, with r²SCAN, the best at each charge that the defect held. A relaxation stops, often at its first step in the second functional, once it is predicted to gain under 4 meV more in the first or 8 meV in the second, and that gain is counted. One that runs out of steps may have up to 50 meV left. The size correction (after Kumagai and Oba) uses a static permittivity of 12 to 83 by axis.", "The remaining notes are on the crystal's structure and ground state.", "Without spin–orbit coupling, the gap in r²SCAN of a compound of Pb, Bi or Po can be far wider than the real one, as it is in PbTe and Bi₂Te₃.", "With spin–orbit coupling a gap in r²SCAN is usually too narrow, so it needn't be nearer the real one than the gap without."], "caution": "Some of these results are doubtful; see the notes after them.", "values": {"host_band_gap_eV": 1.69, "stable_charges": [2, 0], "further_charges_may_be_stable": true, "transition_levels": [{"charges": "+2/0", "above_valence_band_eV": 0.74, "below_conduction_band_eV": 0.95}], "formation_energy_with_fermi_level_at_valence_band_top_eV": {"+2": -0.06, "+1": 0.76, "0": 1.43}, "formation_energy_with_fermi_level_in_mid_gap_eV": 1.43, "growth_for_these_energies": {"favours_the_defect": "most", "chemical_potentials_from_elements_at_0_K_eV": {"O": -2.5}, "in_equilibrium_with": ["elemental Bi", "solid SrSe from the Materials Project", "solid Sr₄Bi₆Se₁₃ from the Materials Project"]}, "opposite_growth": {"chemical_potentials_from_elements_at_0_K_eV": {"O": -1.76}, "in_equilibrium_with": ["solid Bi₂O₂Se from the Materials Project", "solid SrSeO₃ from the Materials Project"], "adds_to_formation_energy_eV": 0.74}, "capture_of_a_carrier": {"charge_before": 2, "captures": "electron", "zero_phonon_line_eV": 0.87, "relaxation_energy_eV": 0.73, "mean_phonon_energy_meV": 11, "huang_rhys_factor": 65.8, "classical_barrier_to_nonradiative_capture_eV": 0.01, "emission_peak_if_radiative_eV": null, "emission_width_at_300_K_eV": null}}, "structure": {"cell": {"a": 13.566, "b": 4.101, "c": 9.581, "beta": 123.17}, "sites": [["Sr", "4i", 0.1069, 0, 0.3977], ["Bi", "4i", 0.3086, 0, 0.8624], ["O", "4i", 0.3126, 0, 0.6479], ["Se", "2a", 0, 0, 0], ["Se", "4i", 0.3714, 0, 0.2858]], "relaxed_in": "r²SCAN", "starting_structure": "a measured one from the Crystallography Open Database"}, "ground_state": {"method": "r²SCAN", "program": "our DFT code", "energy_above_hull_meV_per_atom": 0, "magnetic_order": "none"}, "notes_on_the_results": {"notes": ["Aligned by the mean electrostatic potential, HSE06's valence-band top lies 0.18 eV below r²SCAN's, and its conduction-band bottom 0.03 eV above r²SCAN's, whose gap is 1.48 eV with the supercell's settings. These values leave out spin–orbit coupling, which narrows the ground state's gap by 0.45 eV. Unless it is said below, a deep level stays put while those edges move, so its depth changes by that edge's shift.", "The level (+2/0) takes more than one electron at once, but there the charge +1 lies 0.08 eV higher, so near that a negative U isn't shown.", "At a charge of +2, its nearest Bi (at first 2.08 Å away) moves about 0.5 Å outwards, and its 3 nearest Sr (at first 2.48 Å away) move about 0.25 Å outwards. At a charge of 0, its nearest Bi (at first 2.08 Å away) moves about 0.2 Å inwards, and its 3 nearest Sr (at first 2.48 Å away) move about 0.15 Å outwards.", "At a charge of +2 the defect can capture an electron from the conduction-band bottom, which frees 0.87 eV. The atoms then move, by 8.1 amu^½ Å in mass-weighted distance, and give 0.73 eV to phonons, so the emission peaks at 0.14 eV. Of that relaxation, 0.13 eV is the correction for the cell's size, mostly for the ions' polarisation beyond it. The motion and its forces are only those within the cell. By the forces that set off that motion, the phonons' mean energy is 11 meV, and so the Huang–Rhys factor is 66. That makes the band 0.21 eV wide at half its height in the cold, and 0.46 eV at 300 K. The two states' parabolas cross 0.01 eV up, which is the classical barrier to capture without light. Any error in HSE06's gap passes into these energies. This capture is at the level (+2/+1), 0.82 eV above the valence-band top and 0.87 eV below the conduction-band bottom. That isn't among the levels above, since the state at a charge of +1 misses being stable by 0.08 eV where it comes nearest. In that state, with one unpaired electron and 66% of the atoms' spin on one Bi, its nearest Bi (at first 2.08 Å away) moves about 0.1 Å outwards, and its 3 nearest Sr (at first 2.48 Å away) move about 0.25 Å outwards. Stiff modes rule the phonons' mean energy, so the Huang–Rhys factor is a lower bound. By these energies so much of what the capture frees goes to phonons that it would hardly give light, so its peak and width are only for information. In our tests in GaN, this method's emission peaks were 0.15 to 0.9 eV too low.", "No run was made at a negative charge, since the search stops where PBEsol shows no level of the defect's own for more electrons, so such a state isn't ruled out.", "O₂ is taken as no richer than at 1000 K and 1 bar, and all else is at 0 K. With the Fermi level less than 0.03 eV above the valence-band top its energy is below zero, so it would form until it had pushed the Fermi level back.", "The remaining notes are on the crystal's structure and ground state.", "The crystal's relaxation began in space group P2_1/c with 18 atoms in the primitive cell, and ended within 0.03 Å of the higher symmetry of space group C2/m."]}, "run_times": {"this_property": ["Our DFT code, r²SCAN single point (9 atoms, 48 k-points): 8 s on 4 vCPUs (AMD EPYC).", "Our DFT code, HSE06 single point with band energies (9 atoms, 81 k-points, bands at 5 k-points): 2.6 min on 16 vCPUs (AMD EPYC).", "Our DFT code, r²SCAN single point with band energies (9 atoms, 108 k-points, bands at 4 k-points): 24 s on 4 vCPUs (AMD EPYC).", "Our DFT code, r²SCAN DFPT Γ-point phonons, permittivity and Born charges with their ground state (9 atoms, 81 k-points, 375-point k-mesh for the density and further k-points of its own for the field's response): 1.9 min on 16 vCPUs (AMD EPYC).", "pydefect, finite-size charge corrections, 8 runs: 3 to 4 s each on 4 vCPUs (AMD EPYC), summing to 26 s.", "Its runs, timed or not, include those on the perfect crystal, and any on an element, but not those behind its hull of competing phases."]}}